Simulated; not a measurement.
{"material": "TiSi on InGaP₂(110)", "family": "semiconductors under one contact", "design": {"semiconductor": "InGaP2", "face": "(110)", "contact": "TiSi"}, "name": "TiSi on InGaP₂(110)", "semiconductor": "InGaP2", "semiconductor_face": "(110)", "contact": "TiSi", "contact_structure": "FeB type", "contact_space_group": "Pnma", "spin": "none, so any magnetic order is left out", "terminating_element": null, "segregated_element": null, "method": "Periodic cells of alternating semiconductor and contact, each with two interfaces and its own orientation of the contact, which takes the strain. The learned potential PET-MAD chose each cell's endings and arrangement. Our DFT code then relaxed all but the semiconductor's middle in r²SCAN (PAW, 480 eV). A barrier joins r²SCAN's Fermi level to the bulk's HSE06 band edges through the electrostatic potential in that middle, with spin–orbit coupling in the valence edge. It and the interface energy are means of the cell's two interfaces. The interface energy is against the bulk semiconductor and the strained contact, whose strain energy is the learned potential's, at the chemical potentials given, which are in the middle of any range that is left free, and against the pure element for any added atoms. That with no reservoir has each cell at the potentials that favour it least, of those that the two crystals allow with the difference between the two mixed elements held as given. A relaxation has settled once its forces are under 0.12 eV/Å and the next step promises under 0.03 eV, or once they are under 0.35 eV/Å and two steps have gained under 0.03 eV.", "check_against_measurements": {"summary": "The calculated electron barriers were compared with 84 published values, for cleanly laid metals and a few silicides on 16 semiconductors, and their difference between two semiconductors under one contact was 0.42 eV off (root mean square), or 0.38 eV without two partly finished cases. Diamond, SiC, GaN and ZnO were then set aside, as their barriers had been 0.6 to 1.2 eV off in separate checks of changing the contact, and on the other eleven it was 0.30 eV off, against 0.58 eV for predicting none, with barriers that were 0.16 eV too low on average, and nearly 0.4 eV on ZnS, ZnTe and CdTe. The difference between two contacts on one III–V crystal was worse than predicting none, and so was that between two nitrides or other such compounds on Si or Ge. On Ge, counting a later comparison, six of the seven contacts that were calculated under 0.35 eV measure 0.49 to 0.60. The ordered alloys, InAs, GaSb, AlSb, AlP, BP, BAs, BeTe, CdSe, the polar faces of CdS, compound contacts on any of these but Si and Ge, hole barriers, interface energies and the effect of changing the face are unchecked.", "properties": {"electron barrier": {"bar": "missed, with an error in a change of 0.42 eV, against a bar of 0.40 and 1.50 for predicting no change, once two partly finished cases are counted", "least_change_taken_as_resolved": "0.45 eV"}}, "failed": {"a barrier's change between two contacts on one III–V crystal": "an error in a change of 0.22 eV, against a bar of 0.40 and 0.17 for predicting no change", "a barrier's change between two nitrides or other such compounds on Si or Ge": "an error in a change of 0.36 eV, against a bar of 0.40 and 0.26 for predicting no change"}}, "notes": ["every interface is clean and at 0 K; the search lets the outer 3 to 4 Å of each crystal mix, which for a reactive metal can take up most or all of the contact, as that may be only 11 Å thick", "the search is short and can miss the lowest arrangement, and the barriers have no image lowering or band bending", "the k-mesh is shifted to leave out the zone's centre, so states at a band's very edge aren't sampled; a negative barrier means that the Fermi level lies in the band, and its size is rough", "VASP supplied the band edges' small steps from the k-mesh to the true extrema, and the spin–orbit shift", "the two mixed elements' chemical potentials differ as the energies of formation of InP and GaP do, or as nearly as the contact allows", "InGaP₂ is an ordered crystal, which stands for the alloy with equal parts"], "caution": "Some of these results are doubtful; see the notes after them.", "electron_barrier_eV": 0.89, "hole_barrier_eV": 0.84, "hse06_band_gap_eV": 1.73, "interface_energy_J_per_m2": 0.69, "interface_energy_with_no_reservoir_J_per_m2": 1.49, "values_are": "means over the cells", "cells_without_a_result": 0, "barrier_standard_error_eV": 0.1, "barrier_standard_error_is": "from the 0.14 eV by which such a contact's cells usually scatter", "chemical_potentials_against_the_elements_eV": {"In": -0.35, "Ga": -0.64, "P": -0.35, "Ti": -0.8, "Si": -0.8}, "cells": [{"contact_face": "(100)", "contact_strains_percent": [-1.4, -4.0], "area_angstrom2": 68.6, "formula": "Ga22In22P46Si24Ti33", "electron_barrier_eV": 0.82, "hole_barrier_eV": 0.92, "interface_energy_J_per_m2": 0.67, "rough_electron_barriers_at_the_semiconductors_upper_and_lower_faces_from_the_field_in_its_middle_eV": [0.7, 0.93], "k_mesh": [4, 4, 1], "largest_force_eV_per_angstrom": 0.097, "relaxation_settled": true, "thickest_mixed_layer_angstrom": 1.4, "contact_atoms": 57, "contact_atoms_over_3.6_angstrom_from_the_semiconductors": 32, "structure_from_the_learned_potential": {"lattice_angstrom": [[4.002, 5.714, 0.0], [-8.004, 5.714, 0.0], [3.13, -0.583, 41.558]], "species": ["Si", "Si", "Si", "Si", "Si", "Si", "Si", "Si", "Ti", "Ti", "Ti", "Ti", "Ti", "Ti", "Ti", "Ti", "P", "P", "P", "Ga", "P", "Ga", "Ga", "In", "In", "P", "In", "P", "P", "P", "P", "Ga", "P", "Ga", "Ga", "In", "In", "In", "P", "P", "P", "Ga", "P", "Ga", "P", "Ga", "P", "P", "In", "P", "In", "P", "In", "Ga", "P", "Ga", "P", "Ga", "P", "P", "In", "P", "In", "P", "In", "Ga", "P", "Ga", "P", "Ga", "P", "P", "In", "P", "In", "P", "In", "Ga", "P", "Ga", "P", "Ga", "P", "P", "P", "P", "In", "In", "In", "Ga", "Ga", "Ga", "P", "P", "P", "P", "In", "In", "P", "In", "In", "Ti", "Ga", "P", "P", "P", "P", "Ti", "Ti", "Ti", "Ti", "Ti", "Ti", "Ti", "Ti", "Si", "Si", "Si", "Si", "Si", "Si", "Si", "Si", "Ti", "Ti", "Ti", "Ti", "Ti", "Ti", "Ti", "Ti", "Si", "Si", "Si", "Si", "Si", "Si", "Si", "Si", "Ti", "Ti", "Ti", "Ti", "Ti", "Ti", "Ti", "Ti"], "cartesian_positions_angstrom": [[-3.409, 6.351, -17.966], [-1.381, 9.18, -17.964], [0.62, 3.474, -17.889], [2.62, 6.321, -17.866], [-3.585, 8.609, -17.346], [-5.591, 5.71, -17.317], [-1.558, 2.875, -17.256], [0.444, 5.754, -17.251], [-3.446, 4.303, -16.511], [-1.495, 7.124, -16.473], [0.524, 1.367, -16.408], [2.536, 4.24, -16.4], [-4.532, 7.104, -15.535], [-0.406, 4.204, -15.475], [-2.356, 9.792, -15.496], [1.528, 7.139, -15.351], [-0.305, 8.526, -14.826], [-2.29, 5.576, -14.682], [1.559, 2.748, -14.662], [3.643, 5.61, -14.219], [-2.71, 7.633, -14.071], [-4.596, 5.18, -13.727], [0.844, 5.592, -13.495], [-1.952, 2.621, -12.584], [-5.94, 8.539, -12.095], [-4.012, 10.238, -12.057], [-2.053, 8.606, -11.774], [-0.007, 4.303, -11.798], [-3.895, 4.19, -11.75], [2.0, 7.099, -10.177], [-5.97, 6.976, -10.087], [-4.058, 11.478, -10.02], [-2.016, 6.946, -9.919], [0.054, 5.729, -9.906], [-3.998, 5.645, -9.898], [-1.984, 2.823, -8.068], [-5.985, 8.547, -8.049], [-2.022, 8.584, -7.976], [-4.01, 10.146, -8.031], [0.018, 4.385, -7.965], [-3.997, 4.363, -7.934], [-4.002, 5.714, -6.003], [-2.001, 7.021, -6.003], [4.002, 5.714, -6.003], [-6.003, 7.021, -6.003], [0.0, 5.714, -6.003], [2.001, 7.021, -6.003], [-4.002, 4.406, -4.002], [-2.001, 8.57, -4.002], [-4.002, 10.119, -4.002], [2.001, 2.857, -4.002], [0.0, 4.406, -4.002], [-2.001, 2.857, -4.002], [-4.002, 5.714, -2.001], [-2.001, 7.021, -2.001], [4.002, 5.714, -2.001], [-6.003, 7.021, -2.001], [0.0, 5.714, -2.001], [2.001, 7.021, -2.001], [-4.002, 4.406, 0.0], [-2.001, 8.57, 0.0], [-4.002, 10.119, 0.0], [2.001, 2.857, 0.0], [0.0, 4.406, 0.0], [-2.001, 2.857, 0.0], [-4.002, 5.714, 2.001], [-2.001, 7.021, 2.001], [4.002, 5.714, 2.001], [-6.003, 7.021, 2.001], [0.0, 5.714, 2.001], [2.001, 7.021, 2.001], [-4.002, 4.406, 4.002], [-2.001, 8.57, 4.002], [-4.002, 10.119, 4.002], [2.001, 2.857, 4.002], [0.0, 4.406, 4.002], [-2.001, 2.857, 4.002], [-4.002, 5.714, 6.003], [-2.001, 7.021, 6.003], [4.002, 5.714, 6.003], [-6.003, 7.021, 6.003], [0.0, 5.714, 6.003], [2.001, 7.021, 6.003], [-4.027, 4.346, 7.879], [0.018, 4.428, 8.013], [-4.019, 10.089, 8.014], [-2.013, 8.52, 8.032], [-6.04, 8.541, 8.025], [-1.974, 2.842, 8.08], [-4.08, 5.694, 9.774], [-4.058, 11.426, 9.964], [0.21, 5.664, 10.041], [-1.994, 6.79, 9.945], [-6.078, 7.034, 10.138], [2.071, 7.165, 10.242], [-4.255, 4.187, 11.467], [1.44, 3.45, 11.639], [-2.275, 8.41, 11.798], [-4.163, 10.036, 11.994], [-2.423, 2.86, 12.634], [-0.346, 5.655, 12.821], [0.404, 0.86, 12.96], [-5.237, 5.339, 13.205], [0.733, 2.926, 14.245], [2.566, 5.886, 14.319], [-1.426, 8.582, 14.312], [-3.269, 5.877, 14.386], [-3.369, 10.173, 14.921], [-1.395, 4.342, 15.06], [0.61, 7.255, 15.069], [-5.352, 7.184, 15.083], [1.657, 4.373, 15.986], [-0.327, 1.526, 16.03], [-4.355, 4.367, 16.025], [-2.368, 7.248, 16.125], [-4.264, 8.643, 16.83], [-0.265, 5.735, 16.858], [-2.256, 2.872, 16.877], [-6.266, 5.724, 16.886], [-4.446, 10.882, 17.5], [-6.421, 8.004, 17.506], [-2.432, 5.128, 17.534], [-0.424, 8.004, 17.537], [-0.346, 3.668, 18.407], [-4.36, 6.539, 18.413], [1.639, 6.525, 18.416], [-2.366, 9.382, 18.424], [-1.358, 6.524, 19.372], [-5.354, 9.392, 19.352], [-3.357, 3.666, 19.384], [-7.356, 6.528, 19.358], [0.564, 5.152, 20.27], [-3.457, 8.018, 20.288], [-1.428, 2.296, 20.268], [-5.449, 5.159, 20.281], [-3.261, 5.744, 20.871], [0.761, 2.884, 20.87], [-1.266, 8.598, 20.875], [2.753, 5.74, 20.872], [-1.339, 4.367, 21.76], [-5.344, 7.217, 21.812], [0.663, 7.227, 21.758], [-3.339, 10.088, 21.807], [-2.363, 7.224, 22.736], [1.676, 4.367, 22.741], [-4.353, 4.373, 22.727], [-0.319, 1.507, 22.727]]}, "structure_relaxed_in_r2scan": {"lattice_angstrom": [[4.002, 5.714, 0.0], [-8.004, 5.714, 0.0], [3.153, -0.58, 41.572]], "species": ["Si", "Si", "Si", "Si", "Si", "Si", "Si", "Si", "Ti", "Ti", "Ti", "Ti", "Ti", "Ti", "Ti", "Ti", "P", "P", "P", "Ga", "P", "Ga", "Ga", "In", "In", "P", "In", "P", "P", "P", "P", "Ga", "P", "Ga", "Ga", "In", "In", "In", "P", "P", "P", "Ga", "P", "Ga", "P", "Ga", "P", "P", "In", "P", "In", "P", "In", "Ga", "P", "Ga", "P", "Ga", "P", "P", "In", "P", "In", "P", "In", "Ga", "P", "Ga", "P", "Ga", "P", "P", "In", "P", "In", "P", "In", "Ga", "P", "Ga", "P", "Ga", "P", "P", "P", "P", "In", "In", "In", "Ga", "Ga", "Ga", "P", "P", "P", "P", "In", "In", "P", "In", "In", "Ti", "Ga", "P", "P", "P", "P", "Ti", "Ti", "Ti", "Ti", "Ti", "Ti", "Ti", "Ti", "Si", "Si", "Si", "Si", "Si", "Si", "Si", "Si", "Ti", "Ti", "Ti", "Ti", "Ti", "Ti", "Ti", "Ti", "Si", "Si", "Si", "Si", "Si", "Si", "Si", "Si", "Ti", "Ti", "Ti", "Ti", "Ti", "Ti", "Ti", "Ti"], "cartesian_positions_angstrom": [[-3.444, 6.367, -17.972], [-1.431, 9.215, -17.977], [0.581, 3.497, -17.896], [2.576, 6.351, -17.876], [-3.632, 8.633, -17.346], [-5.626, 5.758, -17.298], [-1.601, 2.906, -17.25], [0.396, 5.774, -17.253], [-3.512, 4.313, -16.486], [-1.533, 7.146, -16.489], [0.479, 1.41, -16.394], [2.487, 4.279, -16.389], [-4.516, 7.144, -15.504], [-0.469, 4.229, -15.463], [-2.448, 9.867, -15.524], [1.483, 7.165, -15.383], [-0.378, 8.531, -14.767], [-2.325, 5.594, -14.667], [1.534, 2.771, -14.657], [3.583, 5.627, -14.207], [-2.593, 7.731, -14.076], [-4.633, 5.227, -13.708], [0.863, 5.577, -13.539], [-1.942, 2.61, -12.588], [-5.89, 8.549, -12.087], [-3.973, 10.248, -12.065], [-2.023, 8.616, -11.716], [0.016, 4.278, -11.822], [-3.881, 4.207, -11.759], [1.998, 7.089, -10.173], [-5.964, 6.98, -10.081], [-4.053, 11.48, -10.025], [-2.011, 6.928, -9.897], [0.059, 5.708, -9.93], [-3.998, 5.64, -9.905], [-1.984, 2.816, -8.076], [-5.98, 8.548, -8.052], [-2.017, 8.579, -7.977], [-4.002, 10.145, -8.031], [0.018, 4.382, -7.968], [-3.992, 4.362, -7.934], [-4.002, 5.714, -6.003], [-2.001, 7.021, -6.003], [4.002, 5.714, -6.003], [-6.003, 7.021, -6.003], [0.0, 5.714, -6.003], [2.001, 7.021, -6.003], [-4.002, 4.406, -4.002], [-2.001, 8.57, -4.002], [-4.002, 10.119, -4.002], [2.001, 2.857, -4.002], [0.0, 4.406, -4.002], [-2.001, 2.857, -4.002], [-4.002, 5.714, -2.001], [-2.001, 7.021, -2.001], [4.002, 5.714, -2.001], [-6.003, 7.021, -2.001], [0.0, 5.714, -2.001], [2.001, 7.021, -2.001], [-4.002, 4.406, 0.0], [-2.001, 8.57, 0.0], [-4.002, 10.119, 0.0], [2.001, 2.857, 0.0], [0.0, 4.406, 0.0], [-2.001, 2.857, 0.0], [-4.002, 5.714, 2.001], [-2.001, 7.021, 2.001], [4.002, 5.714, 2.001], [-6.003, 7.021, 2.001], [0.0, 5.714, 2.001], [2.001, 7.021, 2.001], [-4.002, 4.406, 4.002], [-2.001, 8.57, 4.002], [-4.002, 10.119, 4.002], [2.001, 2.857, 4.002], [0.0, 4.406, 4.002], [-2.001, 2.857, 4.002], [-4.002, 5.714, 6.003], [-2.001, 7.021, 6.003], [4.002, 5.714, 6.003], [-6.003, 7.021, 6.003], [0.0, 5.714, 6.003], [2.001, 7.021, 6.003], [-4.017, 4.355, 7.894], [0.019, 4.414, 7.987], [-4.007, 10.086, 8.003], [-1.997, 8.512, 8.056], [-6.033, 8.534, 8.03], [-1.979, 2.829, 8.091], [-4.067, 5.702, 9.801], [-4.051, 11.425, 9.956], [0.226, 5.626, 10.035], [-1.965, 6.78, 9.978], [-6.07, 7.045, 10.139], [2.075, 7.167, 10.252], [-4.277, 4.213, 11.498], [1.438, 3.444, 11.638], [-2.275, 8.422, 11.823], [-4.173, 10.062, 11.955], [-2.411, 2.904, 12.651], [-0.324, 5.703, 12.888], [0.37, 0.892, 12.996], [-5.242, 5.387, 13.23], [0.746, 2.965, 14.251], [2.55, 5.916, 14.352], [-1.461, 8.607, 14.327], [-3.266, 5.894, 14.395], [-3.377, 10.223, 14.969], [-1.401, 4.361, 15.098], [0.596, 7.312, 15.109], [-5.351, 7.218, 15.123], [1.637, 4.405, 16.013], [-0.354, 1.566, 16.05], [-4.387, 4.403, 16.046], [-2.393, 7.264, 16.156], [-4.28, 8.684, 16.858], [-0.292, 5.775, 16.892], [-2.276, 2.906, 16.914], [-6.283, 5.762, 16.913], [-4.457, 10.916, 17.533], [-6.435, 8.033, 17.531], [-2.452, 5.155, 17.572], [-0.446, 8.037, 17.573], [-0.362, 3.695, 18.432], [-4.372, 6.573, 18.437], [1.625, 6.56, 18.436], [-2.38, 9.42, 18.444], [-1.377, 6.554, 19.419], [-5.378, 9.427, 19.386], [-3.372, 3.695, 19.431], [-7.376, 6.564, 19.404], [0.551, 5.181, 20.287], [-3.478, 8.055, 20.305], [-1.449, 2.323, 20.288], [-5.469, 5.195, 20.305], [-3.288, 5.78, 20.897], [0.733, 2.917, 20.89], [-1.289, 8.634, 20.902], [2.734, 5.774, 20.894], [-1.366, 4.405, 21.751], [-5.37, 7.26, 21.821], [0.636, 7.26, 21.753], [-3.365, 10.122, 21.818], [-2.381, 7.257, 22.761], [1.66, 4.393, 22.745], [-4.368, 4.408, 22.753], [-0.338, 1.539, 22.756]]}}, {"contact_face": "(101)", "contact_strains_percent": [4.9, -2.4], "area_angstrom2": 91.5, "formula": "Ga23In23P50Si36Ti44", "electron_barrier_eV": 0.96, "hole_barrier_eV": 0.77, "interface_energy_J_per_m2": 0.7, "rough_electron_barriers_at_the_semiconductors_upper_and_lower_faces_from_the_field_in_its_middle_eV": [0.89, 1.04], "depth_of_the_deepest_atom_whose_bonding_differs_from_the_bulks_angstrom": 3.9, "k_mesh": [4, 2, 1], "largest_force_eV_per_angstrom": 0.086, "relaxation_settled": true, "thickest_mixed_layer_angstrom": 0.1, "contact_atoms": 80, "contact_atoms_over_3.6_angstrom_from_the_semiconductors": 51, "structure_from_the_learned_potential": {"lattice_angstrom": [[8.004, 0.0, 0.0], [0.0, 11.427, 0.0], [-3.877, -3.386, 37.198]], "species": ["Ti", "Ti", "Si", "Si", "Ti", "Si", "Si", "Si", "Si", "Si", "Si", "Si", "Ti", "Si", "Si", "Si", "Ti", "Ti", "Ti", "Ti", "Ti", "Ti", "Ti", "Ti", "P", "P", "Ti", "P", "P", "P", "P", "P", "Ga", "In", "Ga", "Ga", "In", "In", "In", "In", "P", "P", "P", "P", "Ga", "P", "Ga", "P", "Ga", "P", "Ga", "P", "P", "In", "P", "In", "P", "In", "P", "In", "Ga", "P", "Ga", "P", "Ga", "P", "Ga", "P", "P", "In", "P", "In", "P", "In", "P", "In", "Ga", "P", "Ga", "P", "Ga", "P", "Ga", "P", "P", "In", "P", "In", "P", "In", "P", "In", "Ga", "P", "Ga", "P", "Ga", "P", "Ga", "P", "P", "P", "P", "P", "In", "In", "In", "In", "Ga", "In", "Ga", "P", "In", "P", "Ga", "P", "P", "P", "P", "P", "Ti", "Ga", "Ti", "Ti", "Ti", "Ti", "Ti", "Ti", "Si", "Ti", "Ti", "Ti", "Si", "Si", "Si", "Si", "Si", "Si", "Si", "Si", "Ti", "Si", "Si", "Ti", "Si", "Ti", "Ti", "Ti", "Ti", "Ti", "Ti", "Ti", "Ti", "Ti", "Ti", "Si", "Si", "Si", "Si", "Si", "Si", "Si", "Si", "Si", "Si", "Si", "Si", "Ti", "Ti", "Ti", "Ti", "Ti", "Ti", "Ti", "Ti", "Ti"], "cartesian_positions_angstrom": [[5.493, 9.359, -15.053], [5.452, 5.539, -15.03], [7.25, 7.441, -15.0], [7.251, 3.636, -14.983], [5.487, 1.76, -15.004], [7.263, 11.288, -14.981], [2.849, 9.376, -14.67], [2.788, 5.549, -14.64], [2.826, 1.743, -14.606], [4.096, 7.474, -13.892], [4.183, 11.263, -13.868], [4.092, 3.666, -13.829], [1.406, 7.477, -13.574], [7.67, 9.392, -13.56], [7.63, 5.495, -13.526], [7.738, 1.736, -13.508], [1.501, 11.22, -13.523], [1.457, 3.65, -13.451], [6.229, 7.445, -12.546], [6.203, 3.525, -12.468], [6.323, 11.358, -12.398], [3.747, 9.324, -12.141], [3.625, 1.694, -12.088], [3.416, 5.797, -12.083], [0.957, 6.835, -11.227], [2.266, 11.163, -11.185], [0.503, 9.364, -11.124], [2.264, 3.575, -11.146], [5.684, 5.473, -11.058], [5.955, 9.34, -10.971], [5.624, 1.759, -10.551], [2.702, 7.822, -10.372], [4.439, 11.1, -10.016], [0.182, 0.688, -9.832], [3.682, 5.056, -9.736], [7.281, 6.268, -9.522], [1.624, 2.668, -8.275], [6.295, 8.402, -8.166], [5.925, 2.833, -8.059], [2.216, 8.646, -7.953], [7.862, 4.505, -8.017], [0.146, 10.118, -8.013], [4.297, 10.093, -7.905], [3.757, 4.099, -7.717], [8.004, 0.0, -6.003], [6.003, 7.021, -6.003], [8.004, 5.714, -6.003], [6.003, 1.308, -6.003], [4.002, 0.0, -6.003], [2.001, 7.021, -6.003], [4.002, 5.714, -6.003], [2.001, 1.308, -6.003], [8.004, 10.119, -4.002], [6.003, 8.57, -4.002], [8.004, 4.406, -4.002], [6.003, 2.857, -4.002], [4.002, 10.119, -4.002], [2.001, 8.57, -4.002], [4.002, 4.406, -4.002], [2.001, 2.857, -4.002], [8.004, 0.0, -2.001], [6.003, 7.021, -2.001], [8.004, 5.714, -2.001], [6.003, 1.308, -2.001], [4.002, 0.0, -2.001], [2.001, 7.021, -2.001], [4.002, 5.714, -2.001], [2.001, 1.308, -2.001], [8.004, 10.119, 0.0], [6.003, 8.57, 0.0], [8.004, 4.406, 0.0], [6.003, 2.857, 0.0], [4.002, 10.119, 0.0], [2.001, 8.57, 0.0], [4.002, 4.406, 0.0], [2.001, 2.857, 0.0], [8.004, 0.0, 2.001], [6.003, 7.021, 2.001], [8.004, 5.714, 2.001], [6.003, 1.308, 2.001], [4.002, 0.0, 2.001], [2.001, 7.021, 2.001], [4.002, 5.714, 2.001], [2.001, 1.308, 2.001], [8.004, 10.119, 4.002], [6.003, 8.57, 4.002], [8.004, 4.406, 4.002], [6.003, 2.857, 4.002], [4.002, 10.119, 4.002], [2.001, 8.57, 4.002], [4.002, 4.406, 4.002], [2.001, 2.857, 4.002], [8.004, 0.0, 6.003], [6.003, 7.021, 6.003], [8.004, 5.714, 6.003], [6.003, 1.308, 6.003], [4.002, 0.0, 6.003], [2.001, 7.021, 6.003], [4.002, 5.714, 6.003], [2.001, 1.308, 6.003], [3.922, 10.043, 7.9], [0.057, 4.372, 7.9], [3.983, 4.344, 7.984], [0.037, 10.201, 8.031], [6.053, 2.839, 8.028], [6.022, 8.672, 8.021], [1.975, 2.696, 8.123], [1.941, 8.461, 8.148], [0.322, 0.634, 9.536], [3.376, 0.44, 9.641], [0.032, 5.636, 9.857], [6.19, 7.145, 10.099], [4.022, 5.663, 10.218], [1.862, 7.061, 10.373], [6.054, 2.266, 10.591], [7.587, 4.033, 11.609], [7.182, 0.31, 11.643], [2.94, 10.053, 11.917], [2.751, 2.062, 12.068], [6.956, 7.885, 12.056], [4.587, 0.487, 12.134], [4.368, 3.887, 12.243], [1.405, 8.16, 12.693], [1.342, 0.279, 12.957], [1.522, 3.882, 13.007], [6.801, 2.231, 13.305], [6.88, 5.742, 13.303], [6.818, 9.989, 13.323], [5.47, 7.855, 14.04], [3.686, 5.913, 14.261], [3.65, 9.812, 14.268], [3.598, 2.17, 14.447], [5.382, 0.312, 14.47], [5.418, 4.048, 14.484], [1.059, 6.007, 14.486], [0.943, 9.796, 14.66], [0.914, 2.146, 14.771], [2.293, 7.891, 15.324], [2.244, 0.24, 15.482], [2.252, 4.09, 15.508], [7.63, 7.858, 15.779], [5.811, 9.73, 15.79], [5.82, 6.036, 15.778], [7.627, 4.152, 15.839], [5.852, 2.176, 15.884], [7.589, 11.651, 15.887], [4.4, 4.099, 16.88], [4.367, 7.872, 16.843], [4.386, 0.245, 16.901], [1.82, 6.032, 17.162], [1.82, 9.749, 17.196], [1.828, 2.15, 17.25], [6.61, 5.977, 18.231], [6.609, 9.782, 18.245], [6.622, 2.173, 18.289], [0.411, 4.084, 18.275], [0.383, 7.886, 18.261], [0.398, 0.25, 18.301], [3.943, 5.989, 18.613], [3.953, 9.774, 18.62], [3.966, 2.168, 18.631], [5.24, 4.082, 19.403], [5.249, 7.882, 19.384], [5.252, 0.256, 19.41], [0.807, 5.984, 19.711], [0.81, 9.782, 19.738], [0.805, 2.164, 19.738], [2.591, 4.074, 19.762], [2.59, 7.885, 19.768], [2.596, 0.254, 19.772], [7.378, 4.072, 20.786], [7.388, 7.892, 20.796], [7.382, 0.25, 20.824], [4.81, 5.992, 21.149], [4.822, 9.782, 21.157], [4.794, 2.154, 21.156]]}, "structure_relaxed_in_r2scan": {"lattice_angstrom": [[8.004, 0.0, 0.0], [0.0, 11.427, 0.0], [-3.817, -3.378, 37.203]], "species": ["Ti", "Ti", "Si", "Si", "Ti", "Si", "Si", "Si", "Si", "Si", "Si", "Si", "Ti", "Si", "Si", "Si", "Ti", "Ti", "Ti", "Ti", "Ti", "Ti", "Ti", "Ti", "P", "P", "Ti", "P", "P", "P", "P", "P", "Ga", "In", "Ga", "Ga", "In", "In", "In", "In", "P", "P", "P", "P", "Ga", "P", "Ga", "P", "Ga", "P", "Ga", "P", "P", "In", "P", "In", "P", "In", "P", "In", "Ga", "P", "Ga", "P", "Ga", "P", "Ga", "P", "P", "In", "P", "In", "P", "In", "P", "In", "Ga", "P", "Ga", "P", "Ga", "P", "Ga", "P", "P", "In", "P", "In", "P", "In", "P", "In", "Ga", "P", "Ga", "P", "Ga", "P", "Ga", "P", "P", "P", "P", "P", "In", "In", "In", "In", "Ga", "In", "Ga", "P", "In", "P", "Ga", "P", "P", "P", "P", "P", "Ti", "Ga", "Ti", "Ti", "Ti", "Ti", "Ti", "Ti", "Si", "Ti", "Ti", "Ti", "Si", "Si", "Si", "Si", "Si", "Si", "Si", "Si", "Ti", "Si", "Si", "Ti", "Si", "Ti", "Ti", "Ti", "Ti", "Ti", "Ti", "Ti", "Ti", "Ti", "Ti", "Si", "Si", "Si", "Si", "Si", "Si", "Si", "Si", "Si", "Si", "Si", "Si", "Ti", "Ti", "Ti", "Ti", "Ti", "Ti", "Ti", "Ti", "Ti"], "cartesian_positions_angstrom": [[5.484, 9.373, -15.067], [5.453, 5.542, -15.035], [7.221, 7.446, -15.033], [7.225, 3.623, -15.005], [5.479, 1.745, -15.026], [7.248, 11.289, -15.005], [2.833, 9.37, -14.68], [2.779, 5.557, -14.657], [2.82, 1.734, -14.621], [4.103, 7.48, -13.902], [4.184, 11.279, -13.844], [4.106, 3.66, -13.818], [1.383, 7.492, -13.59], [7.672, 9.392, -13.594], [7.667, 5.501, -13.559], [7.729, 1.731, -13.524], [1.491, 11.213, -13.538], [1.463, 3.644, -13.51], [6.256, 7.44, -12.529], [6.223, 3.587, -12.456], [6.329, 11.318, -12.412], [3.744, 9.31, -12.141], [3.596, 1.706, -12.076], [3.396, 5.818, -12.112], [0.917, 6.899, -11.224], [2.232, 11.189, -11.173], [0.492, 9.381, -11.182], [2.243, 3.635, -11.182], [5.66, 5.504, -11.036], [5.986, 9.297, -10.948], [5.625, 1.739, -10.543], [2.732, 7.753, -10.364], [4.4, 11.092, -10.068], [0.16, 0.657, -9.785], [3.658, 5.094, -9.735], [7.302, 6.257, -9.496], [1.624, 2.632, -8.282], [6.299, 8.392, -8.18], [5.932, 2.842, -8.057], [2.235, 8.659, -7.952], [7.881, 4.485, -8.001], [0.145, 10.112, -7.986], [4.311, 10.11, -7.929], [3.749, 4.106, -7.731], [8.004, 0.0, -6.003], [6.003, 7.021, -6.003], [8.004, 5.714, -6.003], [6.003, 1.308, -6.003], [4.002, 0.0, -6.003], [2.001, 7.021, -6.003], [4.002, 5.714, -6.003], [2.001, 1.308, -6.003], [8.004, 10.119, -4.002], [6.003, 8.57, -4.002], [8.004, 4.406, -4.002], [6.003, 2.857, -4.002], [4.002, 10.119, -4.002], [2.001, 8.57, -4.002], [4.002, 4.406, -4.002], [2.001, 2.857, -4.002], [8.004, 0.0, -2.001], [6.003, 7.021, -2.001], [8.004, 5.714, -2.001], [6.003, 1.308, -2.001], [4.002, 0.0, -2.001], [2.001, 7.021, -2.001], [4.002, 5.714, -2.001], [2.001, 1.308, -2.001], [8.004, 10.119, 0.0], [6.003, 8.57, 0.0], [8.004, 4.406, 0.0], [6.003, 2.857, 0.0], [4.002, 10.119, 0.0], [2.001, 8.57, 0.0], [4.002, 4.406, 0.0], [2.001, 2.857, 0.0], [8.004, 0.0, 2.001], [6.003, 7.021, 2.001], [8.004, 5.714, 2.001], [6.003, 1.308, 2.001], [4.002, 0.0, 2.001], [2.001, 7.021, 2.001], [4.002, 5.714, 2.001], [2.001, 1.308, 2.001], [8.004, 10.119, 4.002], [6.003, 8.57, 4.002], [8.004, 4.406, 4.002], [6.003, 2.857, 4.002], [4.002, 10.119, 4.002], [2.001, 8.57, 4.002], [4.002, 4.406, 4.002], [2.001, 2.857, 4.002], [8.004, 0.0, 6.003], [6.003, 7.021, 6.003], [8.004, 5.714, 6.003], [6.003, 1.308, 6.003], [4.002, 0.0, 6.003], [2.001, 7.021, 6.003], [4.002, 5.714, 6.003], [2.001, 1.308, 6.003], [3.923, 9.987, 7.84], [0.04, 4.374, 7.896], [3.952, 4.34, 8.018], [0.047, 10.21, 8.035], [6.026, 2.853, 8.025], [6.045, 8.656, 8.038], [1.943, 2.689, 8.15], [1.926, 8.442, 8.143], [0.379, 0.625, 9.556], [3.505, 0.286, 9.642], [0.034, 5.658, 9.847], [6.19, 7.146, 10.108], [4.012, 5.678, 10.27], [1.848, 7.088, 10.374], [6.096, 2.33, 10.602], [7.622, 4.054, 11.581], [7.182, 0.325, 11.605], [2.983, 10.048, 11.927], [2.695, 2.063, 12.002], [6.935, 7.852, 12.09], [4.586, 0.551, 12.132], [4.357, 3.804, 12.252], [1.429, 8.223, 12.708], [1.332, 0.276, 12.958], [1.521, 3.869, 13.009], [6.78, 2.235, 13.29], [6.826, 5.701, 13.276], [6.793, 10.018, 13.28], [5.429, 7.871, 14.042], [3.664, 5.924, 14.304], [3.634, 9.804, 14.288], [3.577, 2.182, 14.43], [5.361, 0.321, 14.455], [5.391, 4.042, 14.495], [1.033, 5.997, 14.481], [0.927, 9.812, 14.663], [0.896, 2.152, 14.758], [2.272, 7.895, 15.348], [2.238, 0.253, 15.487], [2.241, 4.08, 15.516], [7.616, 7.855, 15.749], [5.807, 9.74, 15.777], [5.819, 6.023, 15.771], [7.606, 4.143, 15.84], [5.843, 2.177, 15.888], [7.574, 11.659, 15.869], [4.39, 4.091, 16.894], [4.377, 7.874, 16.848], [4.386, 0.26, 16.9], [1.82, 6.022, 17.145], [1.822, 9.773, 17.192], [1.822, 2.142, 17.247], [6.628, 5.994, 18.226], [6.622, 9.782, 18.232], [6.632, 2.174, 18.29], [0.403, 4.087, 18.266], [0.388, 7.891, 18.236], [0.385, 0.252, 18.288], [3.95, 5.993, 18.599], [3.963, 9.778, 18.604], [3.969, 2.172, 18.624], [5.267, 4.087, 19.408], [5.272, 7.886, 19.389], [5.272, 0.257, 19.413], [0.835, 5.989, 19.708], [0.833, 9.782, 19.738], [0.834, 2.174, 19.744], [2.601, 4.081, 19.751], [2.601, 7.888, 19.757], [2.598, 0.26, 19.757], [7.414, 4.08, 20.789], [7.424, 7.892, 20.798], [7.412, 0.258, 20.835], [4.854, 5.997, 21.132], [4.862, 9.784, 21.142], [4.827, 2.156, 21.14]]}}], "notes_on_the_results": {"notes": ["in cell 2 the two interfaces together are rich in the semiconductor's anions, as the search could choose among a face's endings and add atoms; a real contact with fewer to draw on could have another barrier", "the search could add or remove atoms at the chemical potentials given, as if from a reservoir, and the interface energy includes what that gained; had the two crystals been their only source, with pure elements left over or the alloy's proportions shifted, the same cells would give 1.49 J/m², or less if those elements reacted in turn"]}, "run_times": ["structure search with the learned potential PET-MAD, 3 runs (147 to 176 atoms): 700 to 812 s each on 16 vCPUs (AMD EPYC).", "r²SCAN relaxation in our DFT code, 2 runs (147 to 176 atoms): 217 to 320 s each on 16 vCPUs (AMD EPYC, Intel Xeon).", "r²SCAN single point in our DFT code (147 atoms): 1,153 s on 16 vCPUs (AMD EPYC).", "r²SCAN single point in our DFT code (176 atoms): 193 s on 16 vCPUs (AMD EPYC)."]}